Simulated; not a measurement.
{"series": "A metal's adatom takes a ligand from the terrace and desorbs (the metal and its face: W on W(110); the element that it takes: Cl; the atoms of that element that it already has: 1; its other ligands, which are O atoms: 2)", "what_changes": "the atoms of that element on the cell's terrace", "about": "These values are gathered from the members' own records, and the series may have further members that aren't given here. A pair of members is compared in the methods that have both. The methods disagree on it if two put it in opposite orders, each by more than any stated margin, and it's otherwise too close to tell if one is within that margin. Signs are counted likewise. A percentage is null where the mean size is within the margin. Agreement between methods doesn't show that they're right.", "quantities": [{"quantity": "the barrier to the ligand's uptake, from the lowest earlier minimum, in eV", "methods_and_checks": ["Plane-wave PAW DFT on slabs in the DFT code, with no zero-point terms. A learned potential proposed the structures, r²SCAN+rVV10 converged them, and any other method is a single point on those. This sort of step hasn't been checked against measurements. In a related check of 14 measured bonds of H, O, Cl and I atoms to metals, r²SCAN+rVV10 overbound by a mean 12% (28% in the four with a halogen), where RPBE erred by 5%. RPBE has no dispersion term, so can put a state that dispersion binds, as it does a large adsorbed molecule, far too high. The methods' agreement is therefore also counted without it. Each member's path starts from just one arrangement. So a difference of several tenths of an eV, or as much as a barrier itself, may only reflect the side from which the ligand comes, or a missed path."], "members": [{"member": "1", "note": "It counts from a form of the surface 0.14 eV below the prepared one.", "r²SCAN+rVV10": 0.75, "rev-vdW-DF2": 0.62}, {"member": "4", "note": "Its own record lists a doubt. Its saddle is very loose, or another motion's. At the barrier's saddle another adsorbed Cl moves most. The new bond forms over another saddle than the barrier's, which r²SCAN+rVV10 puts at +0.57 eV from the surface before the step.", "r²SCAN+rVV10": 0.64, "rev-vdW-DF2": 0.55}, {"member": "6", "note": "It counts from a form of the surface 0.11 eV below the prepared one. Its path ends 0.25 eV above the lowest adsorbed product found.", "r²SCAN+rVV10": 0.3, "rev-vdW-DF2": 0.27}]}, {"quantity": "the reaction energy of the ligand's uptake, to the lowest adsorbed product found, in eV", "methods_and_checks": ["Plane-wave PAW DFT on slabs in the DFT code, with no zero-point terms. A learned potential proposed the structures, r²SCAN+rVV10 converged them, and any other method is a single point on those. This sort of step hasn't been checked against measurements. In a related check of 14 measured bonds of H, O, Cl and I atoms to metals, r²SCAN+rVV10 overbound by a mean 12% (28% in the four with a halogen), where RPBE erred by 5%. RPBE has no dispersion term, so can put a state that dispersion binds, as it does a large adsorbed molecule, far too high. The methods' agreement is therefore also counted without it."], "members": [{"member": "1", "note": "It counts from a form of the surface 0.14 eV below the prepared one.", "r²SCAN+rVV10": 0.69, "rev-vdW-DF2": 0.56, "RPBE": 0.36}, {"member": "4", "note": "Its own record lists a doubt.", "r²SCAN+rVV10": 0.5, "rev-vdW-DF2": 0.34}, {"member": "6", "note": "It counts from a form of the surface 0.11 eV below the prepared one.", "r²SCAN+rVV10": -0.07, "rev-vdW-DF2": -0.12, "RPBE": -0.16}]}, {"quantity": "the desorption energy of the lowest adsorbed product found, in eV", "methods_and_checks": ["Plane-wave PAW DFT on slabs in the DFT code, with no zero-point terms. A learned potential proposed the structures, r²SCAN+rVV10 converged them, and any other method is a single point on those. This sort of step hasn't been checked against measurements. In a related check of 14 measured bonds of H, O, Cl and I atoms to metals, r²SCAN+rVV10 overbound by a mean 12% (28% in the four with a halogen), where RPBE erred by 5%. RPBE has no dispersion term, so can put a state that dispersion binds, as it does a large adsorbed molecule, far too high. The methods' agreement is therefore also counted without it."], "members": [{"member": "1", "r²SCAN+rVV10": 4.74, "rev-vdW-DF2": 4.24, "RPBE": 2.71}, {"member": "4", "note": "Its own record lists a doubt.", "r²SCAN+rVV10": 4.79, "rev-vdW-DF2": 4.34, "RPBE": 2.71}, {"member": "6", "r²SCAN+rVV10": 4.73, "rev-vdW-DF2": 4.24, "RPBE": 2.37}], "agreement": {"margin": 0.03, "all methods but RPBE": {"on_each_member's_sign": {"agree": 3, "disagree": 0}, "on_each_pair's_order": {"agree": 2, "disagree": 0, "too_close_to_tell": 1}}, "all methods": {"on_each_member's_sign": {"agree": 3, "disagree": 0}, "on_each_pair's_order": {"agree": 1, "disagree": 0, "too_close_to_tell": 2}}, "rev-vdW-DF2 against r²SCAN+rVV10": {"on_each_member's_sign": {"agree": 3, "disagree": 0}, "on_each_pair's_order": {"agree": 2, "disagree": 0, "too_close_to_tell": 1}, "mean_difference": -0.48, "mean_absolute_difference_as_percent_of_the_mean_size": 10.1, "mean_absolute_difference_in_changes_between_members_as_percent_of_their_mean_size": 83.3}, "RPBE against r²SCAN+rVV10": {"on_each_member's_sign": {"agree": 3, "disagree": 0}, "on_each_pair's_order": {"agree": 1, "disagree": 0, "too_close_to_tell": 2}, "mean_difference": -2.16, "mean_absolute_difference_as_percent_of_the_mean_size": 45.4, "mean_absolute_difference_in_changes_between_members_as_percent_of_their_mean_size": 550.0}}}, {"quantity": "the reaction energy, to the product in the gas, in eV", "methods_and_checks": ["Plane-wave PAW DFT on slabs in the DFT code, with no zero-point terms. A learned potential proposed the structures, r²SCAN+rVV10 converged them, and any other method is a single point on those. This sort of step hasn't been checked against measurements. In a related check of 14 measured bonds of H, O, Cl and I atoms to metals, r²SCAN+rVV10 overbound by a mean 12% (28% in the four with a halogen), where RPBE erred by 5%. RPBE has no dispersion term, so can put a state that dispersion binds, as it does a large adsorbed molecule, far too high. The methods' agreement is therefore also counted without it."], "members": [{"member": "1", "note": "It counts from a form of the surface 0.14 eV below the prepared one.", "r²SCAN+rVV10": 5.43, "rev-vdW-DF2": 4.8, "RPBE": 3.07}, {"member": "4", "note": "Its own record lists a doubt.", "r²SCAN+rVV10": 5.29, "rev-vdW-DF2": 4.68, "RPBE": 2.88}, {"member": "6", "note": "It counts from a form of the surface 0.11 eV below the prepared one.", "r²SCAN+rVV10": 4.66, "rev-vdW-DF2": 4.13, "RPBE": 2.21}], "agreement": {"margin": 0.03, "all methods but RPBE": {"on_each_member's_sign": {"agree": 3, "disagree": 0}, "on_each_pair's_order": {"agree": 3, "disagree": 0}}, "all methods": {"on_each_member's_sign": {"agree": 3, "disagree": 0}, "on_each_pair's_order": {"agree": 3, "disagree": 0}}, "rev-vdW-DF2 against r²SCAN+rVV10": {"on_each_member's_sign": {"agree": 3, "disagree": 0}, "on_each_pair's_order": {"agree": 3, "disagree": 0}, "mean_difference": -0.59, "mean_absolute_difference_as_percent_of_the_mean_size": 11.5, "mean_absolute_difference_in_changes_between_members_as_percent_of_their_mean_size": 13.0}, "RPBE against r²SCAN+rVV10": {"on_each_member's_sign": {"agree": 3, "disagree": 0}, "on_each_pair's_order": {"agree": 3, "disagree": 0}, "mean_difference": -2.41, "mean_absolute_difference_as_percent_of_the_mean_size": 46.9, "mean_absolute_difference_in_changes_between_members_as_percent_of_their_mean_size": 11.7}}}]}